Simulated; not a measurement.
{"formula": "Bi2FeAlO6", "space_group": "R3", "property": "electric field gradients and quadrupole couplings", "method": {"name": "r²SCAN+U (U = 2.5 eV on Fe)", "program": "dft", "known_error": "In our tests on 74 crystals, none a known magnet or with a U, 83 quadrupole couplings lay typically 10% from the measured ones, but small ones can be far off, and in four salts with nearly degenerate d orbitals Fe's Mössbauer splittings were mostly 1.6 to 3 times too large."}, "notes": ["The gradients are for atoms at rest. Vzz is the tensor's principal value of largest size. A coupling is the size of eQVzz/h, for the isotope's tabulated quadrupole moment Q (Stone, IAEA, INDC(NDS)-0833, 2021, and for Bi arXiv:2503.19488). A site's number counts its element's sites in the structure's order. The gradients are calculated with harder PAW data than usual, which can change the gradients at elements other than Bi by about a tenth.", "Spin–orbit coupling is left out, which can move the gradients at and beside Bi. In our tests it moved some heavy elements' by next to nothing, and Bi's in Bi₂Se₃ by over half.", "The gradients are those of the magnetic state, whose order, uneven filling of the orbitals or slight distortion can give a site a gradient or an asymmetry that the structure's symmetry forbids. Where it makes a site's atoms differ, the largest is given. An NQR line leaves out the hyperfine field of that order, which would split it.", "The remaining notes are on the crystal's structure and ground state.", "In our tests on oxides, the gap in r²SCAN with a U missed measured ones by 0.5 eV on average, and was about as often too wide as too narrow.", "r²SCAN+U can choose the wrong magnetic order, or give one to a crystal that really has none."], "values": {"sites": {"Bi1": {"Vzz_1e21_V_per_m2": -35.0, "asymmetry": 0.0, "Vzz_axis": "along c", "isotope": "209Bi", "quadrupole_coupling_size_MHz": 357, "highest_NQR_line_MHz": 59.6}, "Bi2": {"Vzz_1e21_V_per_m2": -31.9, "asymmetry": 0.0, "Vzz_axis": "along c", "isotope": "209Bi", "quadrupole_coupling_size_MHz": 325, "highest_NQR_line_MHz": 54.2}, "Fe": {"Vzz_1e21_V_per_m2": 2.45, "asymmetry": 0.01}, "Al": {"Vzz_1e21_V_per_m2": 0.6, "asymmetry": 0.0, "isotope": "27Al", "quadrupole_coupling_size_MHz": 2.12, "highest_NQR_line_MHz": 0.635}, "O1": {"Vzz_1e21_V_per_m2": -2.91, "asymmetry": 0.62, "isotope": "17O", "quadrupole_coupling_size_MHz": 1.8, "highest_NQR_line_MHz": 0.508}, "O2": {"Vzz_1e21_V_per_m2": -3.05, "asymmetry": 0.29, "isotope": "17O", "quadrupole_coupling_size_MHz": 1.89, "highest_NQR_line_MHz": 0.558}}}, "structure": {"cell": {"a": 5.488, "c": 13.665}, "sites": [["Bi", "3a", 0, 0, 0], ["Bi", "3a", 0, 0, 0.4974], ["Fe", "3a", 0, 0, 0.2234], ["Al", "3a", 0, 0, 0.7188], ["O", "9b", 0.1143, 0.7755, 0.7861], ["O", "9b", 0.124, 0.3573, 0.2907]], "relaxed_in": "r²SCAN+U (U = 2.5 eV on Fe)", "starting_structure": "a calculated one from the Open Quantum Materials Database"}, "ground_state": {"method": "r²SCAN+U", "program": "dft", "energy_above_hull_meV_per_atom": 45, "magnetic_order": "antiferromagnetic"}, "notes_on_the_results": {"notes": ["By Löwdin's projections, Bi1's p orbital along the axis of Vzz holds 0.61 electrons, and the two across it 0.51 each on average; Bi2's p orbital along the axis of Vzz holds 0.58 electrons, and the two across it 0.52 each on average. These counts move charge from anions to cations, so they compare only between sites with like neighbours, and to about 0.03 electron. In our tests an imbalance of under 0.2 electron followed the gradient poorly."]}, "run_times": {"this_property": ["r²SCAN+U single point with electric field gradients (20 atoms, 200 k-points, spin-polarised, 800 eV cutoff): 3.1 min on 16 vCPUs (AMD EPYC).", "r²SCAN+U single point (20 atoms, 200 k-points, spin-polarised): 1.9 min on 16 vCPUs (AMD EPYC).", "Together these used 80 vCPU-minutes."]}}